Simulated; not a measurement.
{"material": "amorphous Al₀.₇B₀.₃O₁.₂₉N₀.₁₄ on GaN", "family": "amorphous insulators on GaN and silicon carbide", "design": {"channel": "GaN", "host": "Al", "guest": "B", "share": 0.3, "nitrogen": 0.1}, "what": "one periodic stack of amorphous Al₀.₇B₀.₃O₁.₂₉N₀.₁₄ and GaN(0001), with two interfaces", "formula": "Al40Ga120B17H18N129O81", "method": "Quenched from the melt with the learned potential PET-MAD, and partly relaxed in r²SCAN with the channel's inner planes held. The barriers use this stack's line-up, HSE06 edges for the channel, and dielectric-dependent PBE0 edges for the vibrating glass. The channel is two mirrored halves, whose backs are capped with hydrogen and face each other across a gap.", "check_against_measurements": {"summary": "Barriers for holes were compared with 18 photoemission values from three groups, mostly of simple oxides on GaN. A change of insulator within one group's values was 0.63 eV off, against 1.03 eV for predicting no change, but among the metal oxides alone it was hardly better than predicting no change. Barriers for electrons failed the same check (1.6 eV off, no better than no change), and oxynitrides, the interface's own dipole and the other properties are unchecked.", "properties": {"barrier for holes": {"bar": "missed, with an error in a change of 0.63 eV, where 0.5 was allowed and predicting no change gives 1.03", "least_change_taken_as_resolved": "0.65 eV"}}, "failed": {"barrier for electrons": "an error in a change of 1.63 eV, against a bar of 0.50 and 1.60 for predicting no change"}}, "known_limit": "Against 12 measured cases on GaN and SiC, ten of this method's conduction edges were within about 0.8 eV, as often high as low. MgO's was about 3 eV too low, and that of an oxide of Al and Ti 1.5 eV too high. So a change in the barrier for electrons between insulators was no better than predicting none.", "caveats": ["By our own rule, a cell is partly crystallised if its cations' strongest Bragg peak is over half a perfect crystal's. Glassy ones have 0.15 to 0.4 of it, and some lie between.", "The hybrid's gaps of these glasses can miss those of real films by about 2 eV either way. Silica's is 9.9 eV against a measured 8.9 (Afanas'ev and Stesmans, 2000), and MgO's barriers on GaN are 2.3 eV for holes and 0.1 for electrons, against a measured 1.2 and 2.8 (Supardan and colleagues, 2019)."], "against_photoemission": "This very pair wasn't compared. In the check's Al₂O₃ on GaN, the insulator's conduction edge over the channel's valence edge is 0.13 eV above the median of 3 series of measurements (whose values span 0.8 eV), and the barrier for holes is within 0.1 eV of the median of 2 series of measurements (whose values span 0.8 eV). Nitrogen moves the valence edge, and this design may miss by another amount.", "quench_ps": 13.8, "partly_crystallised": false, "strongest_bragg_peak_of_the_cations": 0.192, "barriers_ev": {"electrons": 3.311, "holes": 0.855}, "r2scan_gap_at_one_k_point_ev": 1.573, "largest_force_left_ev_angstrom": 0.54, "structure_from_learned_potential": {"lattice_angstrom": [[9.567, 5.524, 0.0], [-9.567, 5.524, 0.0], [0.0, 0.0, 47.868]], "sites_fractional": [["Ga", 0.9932, 0.5028, 0.5855], ["Ga", 0.1669, 0.8342, 0.5853], ["Ga", 0.9964, 0.0012, 0.5878], ["Ga", 0.1664, 0.3443, 0.5884], ["Ga", 0.337, 0.67, 0.5852], ["Ga", 0.331, 0.1659, 0.5857], ["Ga", 0.494, 0.4982, 0.5829], ["Ga", 0.6675, 0.8399, 0.5873], ["Ga", 0.503, 0.0083, 0.5865], ["Ga", 0.6625, 0.3373, 0.5834], ["Ga", 0.8216, 0.6676, 0.5857], ["Ga", 0.8307, 0.1706, 0.5843], ["N", 0.1653, 0.6649, 0.5731], ["N", 0.332, 0.9997, 0.5723], ["N", 0.1654, 0.174, 0.5748], ["N", 0.3292, 0.5024, 0.5718], ["N", 0.5016, 0.8399, 0.573], ["N", 0.4946, 0.331, 0.5712], ["N", 0.6588, 0.6708, 0.5717], ["N", 0.8335, 0.0046, 0.5724], ["N", 0.6647, 0.1718, 0.5713], ["N", 0.829, 0.5048, 0.5722], ["N", 0.9967, 0.8305, 0.5733], ["N", 0.999, 0.3383, 0.5735], ["Ga", 0.1667, 0.6664, 0.5318], ["Ga", 0.3336, 0.9999, 0.5317], ["Ga", 0.1661, 0.1678, 0.5329], ["Ga", 0.3321, 0.4999, 0.5314], ["Ga", 0.5011, 0.8345, 0.5321], ["Ga", 0.499, 0.3324, 0.5309], ["Ga", 0.666, 0.668, 0.5314], ["Ga", 0.8335, 1.0, 0.5319], ["Ga", 0.666, 0.1666, 0.5311], ["Ga", 0.833, 0.5011, 0.5313], ["Ga", 0.9996, 0.833, 0.5322], ["Ga", 0.0006, 0.334, 0.5321], ["N", 0.0, 0.5, 0.5185], ["N", 0.1667, 0.8333, 0.5185], ["N", 0.0, 0.0, 0.5185], ["N", 0.1667, 0.3333, 0.5185], ["N", 0.3333, 0.6667, 0.5185], ["N", 0.3333, 0.1667, 0.5185], ["N", 0.5, 0.5, 0.5185], ["N", 0.6667, 0.8333, 0.5185], ["N", 0.5, 0.0, 0.5185], ["N", 0.6667, 0.3333, 0.5185], ["N", 0.8333, 0.6667, 0.5185], ["N", 0.8333, 0.1667, 0.5185], ["Ga", 0.0, 0.5, 0.4776], ["Ga", 0.1667, 0.8333, 0.4776], ["Ga", 0.0, 0.0, 0.4776], ["Ga", 0.1667, 0.3333, 0.4776], ["Ga", 0.3333, 0.6667, 0.4776], ["Ga", 0.3333, 0.1667, 0.4776], ["Ga", 0.5, 0.5, 0.4776], ["Ga", 0.6667, 0.8333, 0.4776], ["Ga", 0.5, 0.0, 0.4776], ["Ga", 0.6667, 0.3333, 0.4776], ["Ga", 0.8333, 0.6667, 0.4776], ["Ga", 0.8333, 0.1667, 0.4776], ["N", 0.1667, 0.6667, 0.4643], ["N", 0.3333, 1.0, 0.4643], ["N", 0.1667, 0.1667, 0.4643], ["N", 0.3333, 0.5, 0.4643], ["N", 0.5, 0.8333, 0.4643], ["N", 0.5, 0.3333, 0.4643], ["N", 0.6667, 0.6667, 0.4643], ["N", 0.8333, 1.0, 0.4643], ["N", 0.6667, 0.1667, 0.4643], ["N", 0.8333, 0.5, 0.4643], ["N", 0.0, 0.8333, 0.4643], ["N", 1.0, 0.3333, 0.4643], ["Ga", 0.1667, 0.6667, 0.4234], ["Ga", 0.3333, 1.0, 0.4234], ["Ga", 0.1667, 0.1667, 0.4234], ["Ga", 0.3333, 0.5, 0.4234], ["Ga", 0.5, 0.8333, 0.4234], ["Ga", 0.5, 0.3333, 0.4234], ["Ga", 0.6667, 0.6667, 0.4234], ["Ga", 0.8333, 1.0, 0.4234], ["Ga", 0.6667, 0.1667, 0.4234], ["Ga", 0.8333, 0.5, 0.4234], ["Ga", 0.0, 0.8333, 0.4234], ["Ga", 1.0, 0.3333, 0.4234], ["N", 0.0, 0.5, 0.41], ["N", 0.1667, 0.8333, 0.41], ["N", 0.0, 0.0, 0.41], ["N", 0.1667, 0.3333, 0.41], ["N", 0.3333, 0.6667, 0.41], ["N", 0.3333, 0.1667, 0.41], ["N", 0.5, 0.5, 0.41], ["N", 0.6667, 0.8333, 0.41], ["N", 0.5, 0.0, 0.41], ["N", 0.6667, 0.3333, 0.41], ["N", 0.8333, 0.6667, 0.41], ["N", 0.8333, 0.1667, 0.41], ["Ga", 0.0, 0.5, 0.3691], ["Ga", 0.1667, 0.8333, 0.3691], ["Ga", 0.0, 0.0, 0.3691], ["Ga", 0.1667, 0.3333, 0.3691], ["Ga", 0.3333, 0.6667, 0.3691], ["Ga", 0.3333, 0.1667, 0.3691], ["Ga", 0.5, 0.5, 0.3691], ["Ga", 0.6667, 0.8333, 0.3691], ["Ga", 0.5, 0.0, 0.3691], ["Ga", 0.6667, 0.3333, 0.3691], ["Ga", 0.8333, 0.6667, 0.3691], ["Ga", 0.8333, 0.1667, 0.3691], ["N", 0.1667, 0.6667, 0.3557], ["N", 0.3333, 1.0, 0.3557], ["N", 0.1667, 0.1667, 0.3557], ["N", 0.3333, 0.5, 0.3557], ["N", 0.5, 0.8333, 0.3557], ["N", 0.5, 0.3333, 0.3557], ["N", 0.6667, 0.6667, 0.3557], ["N", 0.8333, 1.0, 0.3557], ["N", 0.6667, 0.1667, 0.3557], ["N", 0.8333, 0.5, 0.3557], ["N", 0.0, 0.8333, 0.3557], ["N", 1.0, 0.3333, 0.3557], ["H", 0.3333, 1.0, 0.3344], ["H", 0.1667, 0.1667, 0.3344], ["H", 0.3333, 0.5, 0.3344], ["H", 0.5, 0.8333, 0.3344], ["H", 0.6667, 0.6667, 0.3344], ["H", 0.6667, 0.1667, 0.3344], ["H", 0.8333, 0.5, 0.3344], ["H", 0.0, 0.8333, 0.3344], ["H", 1.0, 0.3333, 0.3344], ["Ga", 0.9987, 0.4978, 0.9988], ["Ga", 0.1673, 0.8321, 0.9993], ["Ga", 0.9979, 0.9999, 0.0018], ["Ga", 0.1684, 0.3391, 0.0037], ["Ga", 0.3344, 0.6728, 0.9985], ["Ga", 0.3279, 0.1667, 0.9985], ["Ga", 0.5031, 0.4938, 0.0006], ["Ga", 0.6597, 0.8273, 0.0007], ["Ga", 0.4995, 0.9989, 0.001], ["Ga", 0.6629, 0.3261, 0.9995], ["Ga", 0.8335, 0.667, 0.0016], ["Ga", 0.832, 0.1656, 0.003], ["N", 0.1636, 0.6636, 0.0126], ["N", 0.3314, 0.0001, 0.0123], ["N", 0.162, 0.1665, 0.0141], ["N", 0.3409, 0.5068, 0.0125], ["N", 0.4994, 0.8332, 0.0145], ["N", 0.4994, 0.3283, 0.0141], ["N", 0.6661, 0.6645, 0.0139], ["N", 0.8285, 0.9948, 0.0131], ["N", 0.6658, 0.1653, 0.0146], ["N", 0.8308, 0.4969, 0.0118], ["N", 0.0015, 0.8338, 0.0136], ["N", 0.9982, 0.3344, 0.0148], ["Ga", 0.1664, 0.6661, 0.0537], ["Ga", 0.3331, 0.0003, 0.0537], ["Ga", 0.1668, 0.1664, 0.0547], ["Ga", 0.3358, 0.5026, 0.0541], ["Ga", 0.4998, 0.8332, 0.0546], ["Ga", 0.5, 0.3324, 0.0543], ["Ga", 0.6664, 0.6663, 0.0546], ["Ga", 0.8324, 0.9988, 0.0545], ["Ga", 0.666, 0.1667, 0.0549], ["Ga", 0.8329, 0.4988, 0.0537], ["Ga", 0.0009, 0.8333, 0.0545], ["Ga", 0.9997, 0.3341, 0.0551], ["N", 0.0, 0.5, 0.0676], ["N", 0.1667, 0.8333, 0.0676], ["N", 0.0, 0.0, 0.0676], ["N", 0.1667, 0.3333, 0.0676], ["N", 0.3333, 0.6667, 0.0676], ["N", 0.3333, 0.1667, 0.0676], ["N", 0.5, 0.5, 0.0676], ["N", 0.6667, 0.8333, 0.0676], ["N", 0.5, 0.0, 0.0676], ["N", 0.6667, 0.3333, 0.0676], ["N", 0.8333, 0.6667, 0.0676], ["N", 0.8333, 0.1667, 0.0676], ["Ga", 0.0, 0.5, 0.1085], ["Ga", 0.1667, 0.8333, 0.1085], ["Ga", 0.0, 0.0, 0.1085], ["Ga", 0.1667, 0.3333, 0.1085], ["Ga", 0.3333, 0.6667, 0.1085], ["Ga", 0.3333, 0.1667, 0.1085], ["Ga", 0.5, 0.5, 0.1085], ["Ga", 0.6667, 0.8333, 0.1085], ["Ga", 0.5, 0.0, 0.1085], ["Ga", 0.6667, 0.3333, 0.1085], ["Ga", 0.8333, 0.6667, 0.1085], ["Ga", 0.8333, 0.1667, 0.1085], ["N", 0.1667, 0.6667, 0.1219], ["N", 0.3333, 1.0, 0.1219], ["N", 0.1667, 0.1667, 0.1219], ["N", 0.3333, 0.5, 0.1219], ["N", 0.5, 0.8333, 0.1219], ["N", 0.5, 0.3333, 0.1219], ["N", 0.6667, 0.6667, 0.1219], ["N", 0.8333, 1.0, 0.1219], ["N", 0.6667, 0.1667, 0.1219], ["N", 0.8333, 0.5, 0.1219], ["N", 0.0, 0.8333, 0.1219], ["N", 1.0, 0.3333, 0.1219], ["Ga", 0.1667, 0.6667, 0.1628], ["Ga", 0.3333, 1.0, 0.1628], ["Ga", 0.1667, 0.1667, 0.1628], ["Ga", 0.3333, 0.5, 0.1628], ["Ga", 0.5, 0.8333, 0.1628], ["Ga", 0.5, 0.3333, 0.1628], ["Ga", 0.6667, 0.6667, 0.1628], ["Ga", 0.8333, 1.0, 0.1628], ["Ga", 0.6667, 0.1667, 0.1628], ["Ga", 0.8333, 0.5, 0.1628], ["Ga", 0.0, 0.8333, 0.1628], ["Ga", 1.0, 0.3333, 0.1628], ["N", 0.0, 0.5, 0.1761], ["N", 0.1667, 0.8333, 0.1761], ["N", 0.0, 0.0, 0.1761], ["N", 0.1667, 0.3333, 0.1761], ["N", 0.3333, 0.6667, 0.1761], ["N", 0.3333, 0.1667, 0.1761], ["N", 0.5, 0.5, 0.1761], ["N", 0.6667, 0.8333, 0.1761], ["N", 0.5, 0.0, 0.1761], ["N", 0.6667, 0.3333, 0.1761], ["N", 0.8333, 0.6667, 0.1761], ["N", 0.8333, 0.1667, 0.1761], ["Ga", 0.0, 0.5, 0.217], ["Ga", 0.1667, 0.8333, 0.217], ["Ga", 0.0, 0.0, 0.217], ["Ga", 0.1667, 0.3333, 0.217], ["Ga", 0.3333, 0.6667, 0.217], ["Ga", 0.3333, 0.1667, 0.217], ["Ga", 0.5, 0.5, 0.217], ["Ga", 0.6667, 0.8333, 0.217], ["Ga", 0.5, 0.0, 0.217], ["Ga", 0.6667, 0.3333, 0.217], ["Ga", 0.8333, 0.6667, 0.217], ["Ga", 0.8333, 0.1667, 0.217], ["N", 0.1667, 0.6667, 0.2304], ["N", 0.3333, 1.0, 0.2304], ["N", 0.1667, 0.1667, 0.2304], ["N", 0.3333, 0.5, 0.2304], ["N", 0.5, 0.8333, 0.2304], ["N", 0.5, 0.3333, 0.2304], ["N", 0.6667, 0.6667, 0.2304], ["N", 0.8333, 1.0, 0.2304], ["N", 0.6667, 0.1667, 0.2304], ["N", 0.8333, 0.5, 0.2304], ["N", 0.0, 0.8333, 0.2304], ["N", 1.0, 0.3333, 0.2304], ["H", 0.3333, 1.0, 0.2517], ["H", 0.1667, 0.1667, 0.2517], ["H", 0.3333, 0.5, 0.2517], ["H", 0.5, 0.8333, 0.2517], ["H", 0.6667, 0.6667, 0.2517], ["H", 0.6667, 0.1667, 0.2517], ["H", 0.8333, 0.5, 0.2517], ["H", 0.0, 0.8333, 0.2517], ["H", 1.0, 0.3333, 0.2517], ["Al", 0.2335, 0.3188, 0.751], ["O", 0.6709, 0.9954, 0.9242], ["O", 0.5557, 0.4883, 0.9622], ["Al", 0.9982, 0.2997, 0.9483], ["B", 0.5001, 0.0147, 0.7804], ["Al", 0.1514, 0.8516, 0.7268], ["O", 0.5794, 0.8648, 0.8426], ["Al", 0.5266, 0.8545, 0.9433], ["Al", 0.6678, 0.6578, 0.9488], ["O", 0.7605, 0.6566, 0.6229], ["B", 0.0341, 0.048, 0.9372], ["Al", 0.2523, 0.7705, 0.9355], ["O", 0.3458, 0.4826, 0.7728], ["O", 0.8524, 0.372, 0.8733], ["Al", 0.8127, 0.3335, 0.6418], ["O", 0.9826, 0.4739, 0.7419], ["Al", 0.7056, 0.8983, 0.6992], ["O", 0.3603, 0.6552, 0.8054], ["Al", 0.5011, 0.3131, 0.9473], ["O", 0.348, 0.3192, 0.8726], ["B", 0.3865, 0.3396, 0.8996], ["O", 0.2736, 0.5229, 0.6739], ["Al", 0.1091, 0.4525, 0.6553], ["Al", 0.2734, 0.6741, 0.6885], ["N", 0.5137, 0.015, 0.6272], ["Al", 0.6446, 0.3447, 0.6917], ["Al", 0.2325, 0.1709, 0.8434], ["O", 0.9881, 0.9735, 0.9621], ["O", 0.6087, 0.0061, 0.7687], ["N", 0.836, 0.948, 0.831], ["O", 0.5694, 0.5702, 0.8702], ["Al", 0.8511, 0.6779, 0.6873], ["B", 0.0087, 0.5037, 0.9314], ["O", 0.4777, 0.2869, 0.9088], ["O", 0.1804, 0.5618, 0.771], ["Al", 0.0469, 0.6762, 0.6435], ["O", 0.5519, 0.0029, 0.7205], ["O", 0.4112, 0.802, 0.9139], ["Al", 0.3475, 0.1945, 0.6965], ["Al", 0.2407, 0.292, 0.9457], ["O", 0.8206, 0.7412, 0.8038], ["O", 0.8683, 0.4891, 0.9181], ["O", 0.5333, 0.7482, 0.6935], ["B", 0.0803, 0.4513, 0.7551], ["O", 0.8048, 0.187, 0.6223], ["O", 0.9808, 0.3706, 0.9161], ["Al", 0.3946, 0.9304, 0.705], ["N", 0.9623, 0.7345, 0.7186], ["O", 0.9648, 0.7567, 0.6584], ["Al", 0.4242, 0.8087, 0.824], ["O", 0.4631, 0.4611, 0.6205], ["O", 0.8364, 0.6103, 0.7643], ["O", 0.7448, 0.0352, 0.6748], ["O", 0.1634, 0.9125, 0.7598], ["B", 0.8532, 0.3562, 0.9017], ["O", 0.0853, 0.3327, 0.752], ["B", 0.8341, 0.8428, 0.8168], ["Al", 0.7665, 0.4342, 0.8526], ["N", 0.9976, 0.9773, 0.6258], ["Al", 0.7285, 0.5486, 0.7962], ["O", 0.2464, 0.2708, 0.7157], ["B", 0.7164, 0.9452, 0.8459], ["B", 0.8714, 0.5975, 0.904], ["O", 0.8078, 0.4921, 0.8199], ["B", 0.1372, 0.1957, 0.6952], ["O", 0.5696, 0.5259, 0.8146], ["O", 0.248, 0.8865, 0.9067], ["N", 0.7553, 0.7785, 0.6796], ["O", 0.3734, 0.6875, 0.6247], ["Al", 0.4904, 0.4317, 0.8458], ["O", 0.3515, 0.7401, 0.9627], ["O", 0.7331, 0.2338, 0.9122], ["N", 0.3257, 0.2075, 0.9612], ["O", 0.1229, 0.6167, 0.9229], ["O", 0.3309, 0.1314, 0.6242], ["O", 0.6836, 0.6632, 0.9134], ["Al", 0.8717, 0.1971, 0.6915], ["O", 0.0592, 0.9719, 0.9184], ["O", 0.2159, 0.0325, 0.8154], ["O", 0.7264, 0.5102, 0.6716], ["O", 0.5881, 0.4082, 0.7743], ["O", 0.7027, 0.8804, 0.6259], ["O", 0.1944, 0.8044, 0.6239], ["Al", 0.1652, 0.0763, 0.6415], ["O", 0.9416, 0.3334, 0.6658], ["N", 0.1946, 0.1511, 0.6742], ["O", 0.3175, 0.8305, 0.8507], ["O", 0.0081, 0.171, 0.6988], ["Al", 0.6867, 0.0248, 0.6397], ["N", 0.8007, 0.0554, 0.8658], ["O", 0.7292, 0.9557, 0.7333], ["O", 0.188, 0.4101, 0.6264], ["O", 0.7806, 0.5701, 0.8816], ["B", 0.8642, 0.3849, 0.7266], ["O", 0.8249, 0.2499, 0.7211], ["B", 0.6339, 0.9929, 0.7409], ["O", 0.0618, 0.1291, 0.854], ["O", 0.506, 0.2711, 0.7181], ["Al", 0.4898, 0.2622, 0.7542], ["O", 0.9598, 0.7294, 0.9125], ["Al", 0.2241, 0.922, 0.8412], ["Al", 0.6814, 0.146, 0.9461], ["Al", 0.4784, 0.1879, 0.877], ["Al", 0.366, 0.8404, 0.6364], ["O", 0.7857, 0.4366, 0.7157], ["Al", 0.4328, 0.4004, 0.7917], ["Al", 0.513, 0.1851, 0.6418], ["O", 0.3409, 0.3197, 0.8234], ["B", 0.6012, 0.6948, 0.6786], ["Al", 0.2634, 0.0563, 0.7796], ["O", 0.5323, 0.5805, 0.662], ["Al", 0.096, 0.8758, 0.8928], ["B", 0.6702, 0.6049, 0.8881], ["O", 0.4331, 0.9423, 0.8033], ["O", 0.5276, 0.0567, 0.8815], ["O", 0.2561, 0.7641, 0.7181], ["O", 0.1178, 0.6131, 0.6677], ["Al", 0.9955, 0.8194, 0.9464], ["O", 0.985, 0.4588, 0.9606], ["O", 0.1437, 0.8188, 0.9603], ["Al", 0.3801, 0.884, 0.8857], ["O", 0.1651, 0.3701, 0.9657], ["B", 0.9235, 0.0611, 0.8518], ["O", 0.4799, 0.2788, 0.6684], ["O", 0.6523, 0.3478, 0.6229], ["O", 0.9572, 0.5038, 0.6252], ["O", 0.4514, 0.0994, 0.7699], ["O", 0.059, 0.1789, 0.9329], ["O", 0.3769, 0.844, 0.6724], ["O", 0.6324, 0.2786, 0.9605], ["B", 0.8982, 0.6651, 0.7423], ["O", 0.2899, 0.008, 0.7065], ["O", 0.5804, 0.3287, 0.8548], ["O", 0.8343, 0.6967, 0.9627], ["O", 0.3446, 0.3966, 0.9191], ["B", 0.2961, 0.5698, 0.7836], ["Al", 0.8434, 0.8271, 0.6422], ["Al", 0.6209, 0.5007, 0.6417], ["N", 0.3185, 0.2351, 0.768], ["Al", 0.3714, 0.5308, 0.6417], ["O", 0.5372, 0.0028, 0.9635], ["O", 0.6738, 0.2345, 0.6661], ["O", 0.3083, 0.0786, 0.8635], ["Al", 0.6964, 0.0802, 0.8919], ["O", 0.6207, 0.7792, 0.9619], ["O", 0.8381, 0.1802, 0.9642], ["O", 0.0663, 0.8393, 0.8585]]}, "structure_after_r2scan": {"lattice_angstrom": [[9.567, 5.524, 0.0], [-9.567, 5.524, 0.0], [0.0, 0.0, 47.868]], "sites_fractional": [["Ga", 0.9963, 0.5034, 0.5856], ["Ga", 0.1712, 0.8331, 0.5863], ["Ga", 0.0002, 0.0004, 0.5885], ["Ga", 0.1698, 0.3433, 0.5897], ["Ga", 0.3407, 0.6685, 0.5855], ["Ga", 0.3342, 0.1651, 0.5861], ["Ga", 0.4985, 0.4973, 0.5831], ["Ga", 0.6711, 0.8392, 0.5879], ["Ga", 0.5065, 0.0073, 0.5866], ["Ga", 0.6657, 0.3363, 0.5834], ["Ga", 0.8269, 0.6671, 0.586], ["Ga", 0.8352, 0.1705, 0.5844], ["N", 0.1692, 0.6647, 0.573], ["N", 0.3348, 0.999, 0.5725], ["N", 0.1684, 0.1735, 0.5751], ["N", 0.3322, 0.5004, 0.5723], ["N", 0.5048, 0.8387, 0.573], ["N", 0.4976, 0.3298, 0.5711], ["N", 0.6634, 0.6707, 0.5721], ["N", 0.8371, 0.004, 0.5727], ["N", 0.6684, 0.1713, 0.5714], ["N", 0.8311, 0.5036, 0.5717], ["N", 0.0013, 0.8302, 0.5735], ["N", 0.0037, 0.3389, 0.5738], ["Ga", 0.1671, 0.6666, 0.5321], ["Ga", 0.3337, 0.9996, 0.532], ["Ga", 0.1665, 0.168, 0.5333], ["Ga", 0.3321, 0.4996, 0.5318], ["Ga", 0.5016, 0.8345, 0.5323], ["Ga", 0.4992, 0.3321, 0.531], ["Ga", 0.6665, 0.6683, 0.5317], ["Ga", 0.8339, 0.9999, 0.5322], ["Ga", 0.6663, 0.1666, 0.5313], ["Ga", 0.8332, 0.5011, 0.5314], ["Ga", 0.0003, 0.8329, 0.5326], ["Ga", 0.0015, 0.3343, 0.5325], ["N", 0.0, 0.5, 0.5185], ["N", 0.1667, 0.8333, 0.5185], ["N", 0.0, 0.0, 0.5185], ["N", 0.1667, 0.3333, 0.5185], ["N", 0.3333, 0.6667, 0.5185], ["N", 0.3333, 0.1667, 0.5185], ["N", 0.5, 0.5, 0.5185], ["N", 0.6667, 0.8333, 0.5185], ["N", 0.5, 0.0, 0.5185], ["N", 0.6667, 0.3333, 0.5185], ["N", 0.8333, 0.6667, 0.5185], ["N", 0.8333, 0.1667, 0.5185], ["Ga", 0.0, 0.5, 0.4776], ["Ga", 0.1667, 0.8333, 0.4776], ["Ga", 0.0, 0.0, 0.4776], ["Ga", 0.1667, 0.3333, 0.4776], ["Ga", 0.3333, 0.6667, 0.4776], ["Ga", 0.3333, 0.1667, 0.4776], ["Ga", 0.5, 0.5, 0.4776], ["Ga", 0.6667, 0.8333, 0.4776], ["Ga", 0.5, 0.0, 0.4776], ["Ga", 0.6667, 0.3333, 0.4776], ["Ga", 0.8333, 0.6667, 0.4776], ["Ga", 0.8333, 0.1667, 0.4776], ["N", 0.1667, 0.6667, 0.4643], ["N", 0.3333, 1.0, 0.4643], ["N", 0.1667, 0.1667, 0.4643], ["N", 0.3333, 0.5, 0.4643], ["N", 0.5, 0.8333, 0.4643], ["N", 0.5, 0.3333, 0.4643], ["N", 0.6667, 0.6667, 0.4643], ["N", 0.8333, 1.0, 0.4643], ["N", 0.6667, 0.1667, 0.4643], ["N", 0.8333, 0.5, 0.4643], ["N", 0.0, 0.8333, 0.4643], ["N", 1.0, 0.3333, 0.4643], ["Ga", 0.1667, 0.6667, 0.4234], ["Ga", 0.3333, 1.0, 0.4234], ["Ga", 0.1667, 0.1667, 0.4234], ["Ga", 0.3333, 0.5, 0.4234], ["Ga", 0.5, 0.8333, 0.4234], ["Ga", 0.5, 0.3333, 0.4234], ["Ga", 0.6667, 0.6667, 0.4234], ["Ga", 0.8333, 1.0, 0.4234], ["Ga", 0.6667, 0.1667, 0.4234], ["Ga", 0.8333, 0.5, 0.4234], ["Ga", 0.0, 0.8333, 0.4234], ["Ga", 1.0, 0.3333, 0.4234], ["N", 0.0, 0.5, 0.41], ["N", 0.1667, 0.8333, 0.41], ["N", 0.0, 0.0, 0.41], ["N", 0.1667, 0.3333, 0.41], ["N", 0.3333, 0.6667, 0.41], ["N", 0.3333, 0.1667, 0.41], ["N", 0.5, 0.5, 0.41], ["N", 0.6667, 0.8333, 0.41], ["N", 0.5, 0.0, 0.41], ["N", 0.6667, 0.3333, 0.41], ["N", 0.8333, 0.6667, 0.41], ["N", 0.8333, 0.1667, 0.41], ["Ga", 0.0, 0.5, 0.3691], ["Ga", 0.1667, 0.8333, 0.3691], ["Ga", 0.0, 0.0, 0.3691], ["Ga", 0.1667, 0.3333, 0.3691], ["Ga", 0.3333, 0.6667, 0.3691], ["Ga", 0.3333, 0.1667, 0.3691], ["Ga", 0.5, 0.5, 0.3691], ["Ga", 0.6667, 0.8333, 0.3691], ["Ga", 0.5, 0.0, 0.3691], ["Ga", 0.6667, 0.3333, 0.3691], ["Ga", 0.8333, 0.6667, 0.3691], ["Ga", 0.8333, 0.1667, 0.3691], ["N", 0.1667, 0.6667, 0.3557], ["N", 0.3333, 1.0, 0.3557], ["N", 0.1667, 0.1667, 0.3557], ["N", 0.3333, 0.5, 0.3557], ["N", 0.5, 0.8333, 0.3557], ["N", 0.5, 0.3333, 0.3557], ["N", 0.6667, 0.6667, 0.3557], ["N", 0.8333, 1.0, 0.3557], ["N", 0.6667, 0.1667, 0.3557], ["N", 0.8333, 0.5, 0.3557], ["N", 0.0, 0.8333, 0.3557], ["N", 1.0, 0.3333, 0.3557], ["H", 0.3333, 1.0, 0.3344], ["H", 0.1667, 0.1667, 0.3344], ["H", 0.3333, 0.5, 0.3344], ["H", 0.5, 0.8333, 0.3344], ["H", 0.6667, 0.6667, 0.3344], ["H", 0.6667, 0.1667, 0.3344], ["H", 0.8333, 0.5, 0.3344], ["H", 0.0, 0.8333, 0.3344], ["H", 1.0, 0.3333, 0.3344], ["Ga", 0.0014, 0.497, 0.9986], ["Ga", 0.17, 0.8311, 0.999], ["Ga", 0.0001, 0.9985, 0.0013], ["Ga", 0.1709, 0.3383, 0.0034], ["Ga", 0.3366, 0.6722, 0.9985], ["Ga", 0.3305, 0.1663, 0.9982], ["Ga", 0.5059, 0.4928, 0.0001], ["Ga", 0.6613, 0.8256, 0.0005], ["Ga", 0.5024, 0.9979, 0.0007], ["Ga", 0.6653, 0.3248, 0.9992], ["Ga", 0.8363, 0.6664, 0.0012], ["Ga", 0.8344, 0.1649, 0.0028], ["N", 0.1658, 0.663, 0.0127], ["N", 0.3341, 0.9995, 0.0121], ["N", 0.1639, 0.1657, 0.014], ["N", 0.3434, 0.5061, 0.0125], ["N", 0.5017, 0.8325, 0.0146], ["N", 0.5021, 0.3279, 0.014], ["N", 0.6684, 0.6633, 0.0139], ["N", 0.8307, 0.9938, 0.013], ["N", 0.6684, 0.1647, 0.0146], ["N", 0.8332, 0.4962, 0.0117], ["N", 0.004, 0.8333, 0.0135], ["N", 0.001, 0.3339, 0.0147], ["Ga", 0.1665, 0.6661, 0.0536], ["Ga", 0.3333, 0.0002, 0.0534], ["Ga", 0.1668, 0.1662, 0.0545], ["Ga", 0.3362, 0.5026, 0.0539], ["Ga", 0.5001, 0.8333, 0.0545], ["Ga", 0.5003, 0.3324, 0.0542], ["Ga", 0.6665, 0.6661, 0.0544], ["Ga", 0.8327, 0.9987, 0.0543], ["Ga", 0.6662, 0.1667, 0.0547], ["Ga", 0.8331, 0.4987, 0.0535], ["Ga", 0.0012, 0.8334, 0.0543], ["Ga", 1.0, 0.3342, 0.0549], ["N", 0.0, 0.5, 0.0676], ["N", 0.1667, 0.8333, 0.0676], ["N", 0.0, 0.0, 0.0676], ["N", 0.1667, 0.3333, 0.0676], ["N", 0.3333, 0.6667, 0.0676], ["N", 0.3333, 0.1667, 0.0676], ["N", 0.5, 0.5, 0.0676], ["N", 0.6667, 0.8333, 0.0676], ["N", 0.5, 0.0, 0.0676], ["N", 0.6667, 0.3333, 0.0676], ["N", 0.8333, 0.6667, 0.0676], ["N", 0.8333, 0.1667, 0.0676], ["Ga", 0.0, 0.5, 0.1085], ["Ga", 0.1667, 0.8333, 0.1085], ["Ga", 0.0, 0.0, 0.1085], ["Ga", 0.1667, 0.3333, 0.1085], ["Ga", 0.3333, 0.6667, 0.1085], ["Ga", 0.3333, 0.1667, 0.1085], ["Ga", 0.5, 0.5, 0.1085], ["Ga", 0.6667, 0.8333, 0.1085], ["Ga", 0.5, 0.0, 0.1085], ["Ga", 0.6667, 0.3333, 0.1085], ["Ga", 0.8333, 0.6667, 0.1085], ["Ga", 0.8333, 0.1667, 0.1085], ["N", 0.1667, 0.6667, 0.1219], ["N", 0.3333, 1.0, 0.1219], ["N", 0.1667, 0.1667, 0.1219], ["N", 0.3333, 0.5, 0.1219], ["N", 0.5, 0.8333, 0.1219], ["N", 0.5, 0.3333, 0.1219], ["N", 0.6667, 0.6667, 0.1219], ["N", 0.8333, 1.0, 0.1219], ["N", 0.6667, 0.1667, 0.1219], ["N", 0.8333, 0.5, 0.1219], ["N", 0.0, 0.8333, 0.1219], ["N", 1.0, 0.3333, 0.1219], ["Ga", 0.1667, 0.6667, 0.1628], ["Ga", 0.3333, 1.0, 0.1628], ["Ga", 0.1667, 0.1667, 0.1628], ["Ga", 0.3333, 0.5, 0.1628], ["Ga", 0.5, 0.8333, 0.1628], ["Ga", 0.5, 0.3333, 0.1628], ["Ga", 0.6667, 0.6667, 0.1628], ["Ga", 0.8333, 1.0, 0.1628], ["Ga", 0.6667, 0.1667, 0.1628], ["Ga", 0.8333, 0.5, 0.1628], ["Ga", 0.0, 0.8333, 0.1628], ["Ga", 1.0, 0.3333, 0.1628], ["N", 0.0, 0.5, 0.1761], ["N", 0.1667, 0.8333, 0.1761], ["N", 0.0, 0.0, 0.1761], ["N", 0.1667, 0.3333, 0.1761], ["N", 0.3333, 0.6667, 0.1761], ["N", 0.3333, 0.1667, 0.1761], ["N", 0.5, 0.5, 0.1761], ["N", 0.6667, 0.8333, 0.1761], ["N", 0.5, 0.0, 0.1761], ["N", 0.6667, 0.3333, 0.1761], ["N", 0.8333, 0.6667, 0.1761], ["N", 0.8333, 0.1667, 0.1761], ["Ga", 0.0, 0.5, 0.217], ["Ga", 0.1667, 0.8333, 0.217], ["Ga", 0.0, 0.0, 0.217], ["Ga", 0.1667, 0.3333, 0.217], ["Ga", 0.3333, 0.6667, 0.217], ["Ga", 0.3333, 0.1667, 0.217], ["Ga", 0.5, 0.5, 0.217], ["Ga", 0.6667, 0.8333, 0.217], ["Ga", 0.5, 0.0, 0.217], ["Ga", 0.6667, 0.3333, 0.217], ["Ga", 0.8333, 0.6667, 0.217], ["Ga", 0.8333, 0.1667, 0.217], ["N", 0.1667, 0.6667, 0.2304], ["N", 0.3333, 1.0, 0.2304], ["N", 0.1667, 0.1667, 0.2304], ["N", 0.3333, 0.5, 0.2304], ["N", 0.5, 0.8333, 0.2304], ["N", 0.5, 0.3333, 0.2304], ["N", 0.6667, 0.6667, 0.2304], ["N", 0.8333, 1.0, 0.2304], ["N", 0.6667, 0.1667, 0.2304], ["N", 0.8333, 0.5, 0.2304], ["N", 0.0, 0.8333, 0.2304], ["N", 1.0, 0.3333, 0.2304], ["H", 0.3333, 1.0, 0.2517], ["H", 0.1667, 0.1667, 0.2517], ["H", 0.3333, 0.5, 0.2517], ["H", 0.5, 0.8333, 0.2517], ["H", 0.6667, 0.6667, 0.2517], ["H", 0.6667, 0.1667, 0.2517], ["H", 0.8333, 0.5, 0.2517], ["H", 0.0, 0.8333, 0.2517], ["H", 1.0, 0.3333, 0.2517], ["Al", 0.2484, 0.3079, 0.7507], ["O", 0.6764, 0.992, 0.9245], ["O", 0.5622, 0.4869, 0.9621], ["Al", 0.0029, 0.2971, 0.948], ["B", 0.5198, 0.0054, 0.78], ["Al", 0.1685, 0.8348, 0.727], ["O", 0.5815, 0.8526, 0.8457], ["Al", 0.5319, 0.8513, 0.9431], ["Al", 0.673, 0.6563, 0.9482], ["O", 0.7699, 0.656, 0.6233], ["B", 0.0433, 0.0463, 0.9367], ["Al", 0.2586, 0.7667, 0.935], ["O", 0.3561, 0.4694, 0.7728], ["O", 0.8616, 0.3717, 0.8732], ["Al", 0.8168, 0.338, 0.6411], ["O", 0.9863, 0.4511, 0.7444], ["Al", 0.7138, 0.8992, 0.6996], ["O", 0.3687, 0.638, 0.8065], ["Al", 0.507, 0.3109, 0.9469], ["O", 0.3537, 0.307, 0.8725], ["B", 0.3936, 0.3341, 0.8992], ["O", 0.3002, 0.5173, 0.6754], ["Al", 0.1232, 0.4237, 0.6617], ["Al", 0.3024, 0.6701, 0.6881], ["N", 0.5209, 0.0136, 0.627], ["Al", 0.6537, 0.3351, 0.692], ["Al", 0.2356, 0.156, 0.8424], ["O", 0.9971, 0.9723, 0.9618], ["O", 0.6332, 0.0054, 0.7682], ["N", 0.8349, 0.9302, 0.8317], ["O", 0.5697, 0.557, 0.8706], ["Al", 0.8648, 0.6732, 0.6879], ["B", 0.0126, 0.5014, 0.9313], ["O", 0.4848, 0.2822, 0.9089], ["O", 0.1827, 0.5377, 0.7735], ["Al", 0.0617, 0.6648, 0.6447], ["O", 0.577, 0.9824, 0.719], ["O", 0.4175, 0.7952, 0.9138], ["Al", 0.357, 0.1793, 0.698], ["Al", 0.2464, 0.2916, 0.9449], ["O", 0.8012, 0.7364, 0.7977], ["O", 0.8738, 0.4867, 0.9185], ["O", 0.5455, 0.7426, 0.6938], ["B", 0.0866, 0.429, 0.7566], ["O", 0.8124, 0.1893, 0.6222], ["O", 0.9869, 0.3681, 0.916], ["Al", 0.4154, 0.923, 0.7057], ["N", 0.9786, 0.7188, 0.7189], ["O", 0.9787, 0.7481, 0.6589], ["Al", 0.4328, 0.7946, 0.8243], ["O", 0.4743, 0.4595, 0.6206], ["O", 0.8567, 0.5972, 0.7653], ["O", 0.7717, 0.0381, 0.6743], ["O", 0.1843, 0.8961, 0.76], ["B", 0.86, 0.3518, 0.9012], ["O", 0.0962, 0.3135, 0.7517], ["B", 0.8249, 0.8318, 0.8141], ["Al", 0.774, 0.4322, 0.8527], ["N", 0.0064, 0.975, 0.6264], ["Al", 0.7363, 0.5443, 0.7957], ["O", 0.2717, 0.2792, 0.7144], ["B", 0.7202, 0.9318, 0.8477], ["B", 0.8771, 0.5947, 0.904], ["O", 0.8199, 0.5011, 0.8209], ["B", 0.1726, 0.2203, 0.6922], ["O", 0.5752, 0.5134, 0.8149], ["O", 0.2557, 0.8808, 0.9063], ["N", 0.7693, 0.7764, 0.6802], ["O", 0.3843, 0.6837, 0.6245], ["Al", 0.4952, 0.4199, 0.8456], ["O", 0.3563, 0.7376, 0.9627], ["O", 0.7404, 0.2296, 0.9119], ["N", 0.3316, 0.2082, 0.961], ["O", 0.1281, 0.6133, 0.9229], ["O", 0.3373, 0.1318, 0.6245], ["O", 0.6871, 0.6609, 0.913], ["Al", 0.8932, 0.2054, 0.6887], ["O", 0.0702, 0.9706, 0.9181], ["O", 0.2263, 0.0189, 0.8147], ["O", 0.7367, 0.5034, 0.6723], ["O", 0.6, 0.4032, 0.7738], ["O", 0.7089, 0.8813, 0.626], ["O", 0.2051, 0.7998, 0.6244], ["Al", 0.1728, 0.0713, 0.6426], ["O", 0.9401, 0.3466, 0.6652], ["N", 0.1972, 0.1273, 0.677], ["O", 0.3243, 0.8211, 0.8501], ["O", 0.0744, 0.2595, 0.6871], ["Al", 0.6975, 0.0277, 0.6401], ["N", 0.8084, 0.0459, 0.8667], ["O", 0.7578, 0.9498, 0.734], ["O", 0.1967, 0.3993, 0.6286], ["O", 0.7844, 0.5651, 0.8819], ["B", 0.8736, 0.365, 0.7276], ["O", 0.8439, 0.2332, 0.7206], ["B", 0.6604, 0.9852, 0.7413], ["O", 0.066, 0.1153, 0.8526], ["O", 0.5185, 0.2543, 0.7185], ["Al", 0.5057, 0.2532, 0.7546], ["O", 0.9654, 0.7274, 0.9122], ["Al", 0.2279, 0.9084, 0.8409], ["Al", 0.6861, 0.1421, 0.9456], ["Al", 0.4819, 0.18, 0.8769], ["Al", 0.3768, 0.8366, 0.6367], ["O", 0.7938, 0.4148, 0.7165], ["Al", 0.4425, 0.388, 0.7917], ["Al", 0.5179, 0.1803, 0.6421], ["O", 0.3479, 0.3047, 0.8231], ["B", 0.6161, 0.6916, 0.6788], ["Al", 0.2793, 0.0434, 0.7793], ["O", 0.5478, 0.5797, 0.6617], ["Al", 0.105, 0.8726, 0.8923], ["B", 0.6732, 0.5981, 0.8881], ["O", 0.4499, 0.9241, 0.8017], ["O", 0.5332, 0.0504, 0.8818], ["O", 0.2777, 0.7535, 0.718], ["O", 0.1438, 0.6029, 0.6668], ["Al", 0.0016, 0.8169, 0.9458], ["O", 0.9902, 0.456, 0.9607], ["O", 0.1485, 0.8155, 0.9602], ["Al", 0.3878, 0.8756, 0.8851], ["O", 0.1694, 0.3668, 0.9654], ["B", 0.9266, 0.0472, 0.8515], ["O", 0.4845, 0.2706, 0.6693], ["O", 0.6564, 0.3461, 0.6231], ["O", 0.9541, 0.508, 0.6238], ["O", 0.4706, 0.0914, 0.7703], ["O", 0.0647, 0.1762, 0.9324], ["O", 0.3982, 0.8432, 0.6724], ["O", 0.6364, 0.2749, 0.9606], ["B", 0.9152, 0.6514, 0.7429], ["O", 0.3066, 0.9952, 0.7076], ["O", 0.5884, 0.3202, 0.8549], ["O", 0.8396, 0.6967, 0.9624], ["O", 0.3518, 0.3938, 0.9183], ["B", 0.3033, 0.552, 0.7848], ["Al", 0.857, 0.8231, 0.6432], ["Al", 0.6333, 0.4992, 0.642], ["N", 0.3312, 0.2212, 0.7674], ["Al", 0.3842, 0.528, 0.6419], ["O", 0.5429, 0.0, 0.9635], ["O", 0.6774, 0.2254, 0.6653], ["O", 0.3114, 0.0666, 0.8635], ["Al", 0.7027, 0.0737, 0.8917], ["O", 0.6252, 0.7764, 0.962], ["O", 0.8431, 0.1785, 0.9642], ["O", 0.0712, 0.8272, 0.8585]]}, "definitions": "The barrier for holes is the channel's valence edge less the insulator's, and that for electrons is the insulator's conduction edge less the channel's. By our own rule, the glass's valence edge passes over one filled level for every 20 anions, which in oxides usually puts it 0.2 to 0.7 eV under the highest, and with nitrogen can put it further. Its conduction edge passes over up to as many empty levels that are spread over fewer than ten atoms.", "run_times": ["r²SCAN and HSE06 on the channel's crystal (4 atoms): 11 s on 16 vCPUs (Intel Xeon).", "melt, quench and vibrations of the glass with PET-MAD, 6 runs (129 atoms): 2,394 to 2,671 s each on 4 vCPUs (AMD EPYC).", "r²SCAN relaxation of the glass in the DFT code, 6 runs (129 atoms): 239 to 489 s each on 16 vCPUs (Intel Xeon).", "levels of the glass in the DFT code, once with HSE06 and twice with dielectric-dependent PBE0, 6 runs (129 atoms): 213 to 372 s each on 16 vCPUs (Intel Xeon).", "melt and quench of the insulator on the channel with PET-MAD, 10 runs (315 atoms): 773 to 2,703 s each on 16 vCPUs (AMD EPYC, Intel Xeon).", "r²SCAN relaxation of the stack in the DFT code, 10 runs (405 atoms): 386 to 675 s each on 16 vCPUs (AMD EPYC, Intel Xeon)."]}